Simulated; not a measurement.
{"material": "amorphous Hf₀.₆Sc₀.₄O₁.₈ on Si", "family": "amorphous insulators on silicon, germanium and other cubic channels", "design": {"channel": "Si", "host": "Hf", "guest": "Sc", "share": 0.4, "nitrogen": 0}, "what": "one periodic stack of amorphous Hf₀.₆Sc₀.₄O₁.₈ and Si(001), with two interfaces", "formula": "Hf24Sc16O88Si88", "method": "A stack is periodic, with two abrupt interfaces on Si(001), and has no native oxide, interlayer, hydrogen or fixed charge. The insulator has just enough extra anions to take the electrons of the faces' cut bonds. The insulator was melted and quenched between the faces by the learned potential PET-MAD, with every mass set to 25 u, under restraints that keep the channel whole, its back bonds free of anions, the anions apart and the film unpolarised. Then r²SCAN relaxed it for up to about eight steps at one k-point, with the channel's inner planes held, and lined up the two sides by the potentials at their atoms. The insulator's edges are medians over 6 cells of the glass alone, which PET-MAD quenched and r²SCAN relaxed. They are from PBE0 with 1/ε∞ of exact exchange, in one snapshot of PET-MAD's zero-point and 300 K vibrations. The channel's edges are HSE06's at r²SCAN's lattice, with the valence edge raised as spin–orbit coupling raises r²SCAN's. The code is our DFT code, but for the channel's lattice and spin–orbit shift and the glass's ε∞, which are VASP's.", "check_against_measurements": {"summary": "This method failed its check, against internal photoemission from one group on 12 channels and photoemission from seven groups on silicon. Between channels, a change in the insulator's conduction edge over the channel's valence edge was 0.68 eV off (root mean square), where 0.5 was allowed and predicting no change gives 0.70. A change of insulator was 0.69 eV off for electrons, against 0.64, and 0.87 for holes, against 0.92. Without silica, both were about twice as far off as predicting no change. Against internal photoemission, the conduction edges of insulators other than silica lay 0.5 eV too low on silicon, on average, and 0.5 eV too high on germanium. Barriers for holes were 0.7 eV too high on average, and Al₂O₃'s and HfO₂'s on silicon 0.9 to 2.3 eV too high. Nine of the alloy channels weren't compared, SiGe among them. The channel's gap, which the barrier for electrons subtracts, is unchecked, as are the density, the permittivity and the bonds.", "properties": {}}, "caveats": ["The potential feels no long-range field, and it sets where the ions near the interface end up, and so the interface's dipole. Melting eight pairs again in r²SCAN moved their mean barriers by up to 0.7 eV, and the standard errors leave that out.", "A stack has a gap if r²SCAN gives it over 0.3 eV at its one k-point. The others are averaged in, and the mean is unsound if they are the majority.", "By our own rule, a cell is partly crystallised if its cations' strongest Bragg peak is over half a perfect crystal's. Glassy ones have 0.15 to 0.4 of it, and some lie between.", "The hybrid's gaps of these glasses can miss those of real films by about 2 eV either way. Silica's is 9.9 eV against a measured 8.9 (Afanas'ev and Stesmans, 2000)."], "against_photoemission": "This very pair wasn't compared. In the check's HfO₂ on Si, the insulator's conduction edge over the channel's valence edge is 0.65 eV below the median of 3 series of measurements (whose values span 0.1 eV), and the barrier for holes is 1.12 eV above the median of 6 series of measurements (whose values span 0.6 eV). In the check's Hf₀.₇Si₀.₃O₂ on Si, the insulator's conduction edge over the channel's valence edge is 0.37 eV below the median of 2 series of measurements (whose values span 0.5 eV), and the barrier for holes is 1.20 eV above the median of 2 series of measurements (whose values span 0.6 eV). In the check's Hf₀.₉Si₀.₁O₂ on Si, the insulator's conduction edge over the channel's valence edge is 0.25 eV below one group's measured value, and the barrier for holes is 0.63 eV above one group's measured value. This design may miss by another amount.", "this_stack": {"electron_barrier_ev": 1.753, "hole_barrier_ev": 3.204, "r2scan_gap_at_one_k_point_ev": 1.24}, "mean_of_all_stacks": {"electron_barrier_ev": 1.491, "hole_barrier_ev": 3.466, "percent_with_a_gap": 100.0}, "partly_crystallised": false, "strongest_bragg_peak_of_the_cations": 0.336, "mean_atom_of_the_channel_faces": {"bonds_to_insulator_anions": 2.0, "bonds_to_insulator_cations": 0.0, "bonds_along_the_face": 0.0, "share_with_under_four_bonds": 0.0}, "largest_force_left_ev_angstrom": 0.073, "quench_ps": 13.8, "structure_from_learned_potential": {"lattice_angstrom": [[10.88, 0.0, 0.0], [0.0, 10.88, 0.0], [0.0, 0.0, 30.657]], "sites_fractional": [["Si", 0.9853, 0.9774, 0.4418], ["Si", 0.275, 0.2805, 0.4485], ["Si", 0.9785, 0.4717, 0.4397], ["Si", 0.2895, 0.7671, 0.4514], ["Si", 0.4826, 0.9851, 0.4369], ["Si", 0.7724, 0.2585, 0.4439], ["Si", 0.4837, 0.4903, 0.4483], ["Si", 0.7841, 0.761, 0.4442], ["Si", 0.1308, 0.3722, 0.3997], ["Si", 0.3679, 0.1295, 0.3997], ["Si", 0.1354, 0.8667, 0.4041], ["Si", 0.3806, 0.627, 0.4011], ["Si", 0.6228, 0.373, 0.4042], ["Si", 0.8772, 0.1197, 0.3976], ["Si", 0.6284, 0.8646, 0.4007], ["Si", 0.8796, 0.6217, 0.3973], ["Si", 0.0029, 0.2486, 0.3549], ["Si", 0.2459, 0.9995, 0.3562], ["Si", 0.0066, 0.7505, 0.3559], ["Si", 0.2513, 0.5042, 0.3561], ["Si", 0.5006, 0.2513, 0.3565], ["Si", 0.7468, 0.9967, 0.3551], ["Si", 0.5022, 0.7477, 0.3549], ["Si", 0.7458, 0.4972, 0.3562], ["Si", 0.125, 0.125, 0.3105], ["Si", 0.375, 0.375, 0.3105], ["Si", 0.125, 0.625, 0.3105], ["Si", 0.375, 0.875, 0.3105], ["Si", 0.625, 0.125, 0.3105], ["Si", 0.875, 0.375, 0.3105], ["Si", 0.625, 0.625, 0.3105], ["Si", 0.875, 0.875, 0.3105], ["Si", 0.0, 0.0, 0.2662], ["Si", 0.25, 0.25, 0.2662], ["Si", 0.0, 0.5, 0.2662], ["Si", 0.25, 0.75, 0.2662], ["Si", 0.5, 0.0, 0.2662], ["Si", 0.75, 0.25, 0.2662], ["Si", 0.5, 0.5, 0.2662], ["Si", 0.75, 0.75, 0.2662], ["Si", 0.125, 0.375, 0.2218], ["Si", 0.375, 0.125, 0.2218], ["Si", 0.125, 0.875, 0.2218], ["Si", 0.375, 0.625, 0.2218], ["Si", 0.625, 0.375, 0.2218], ["Si", 0.875, 0.125, 0.2218], ["Si", 0.625, 0.875, 0.2218], ["Si", 0.875, 0.625, 0.2218], ["Si", 0.0, 0.25, 0.1774], ["Si", 0.25, 0.0, 0.1774], ["Si", 0.0, 0.75, 0.1774], ["Si", 0.25, 0.5, 0.1774], ["Si", 0.5, 0.25, 0.1774], ["Si", 0.75, 0.0, 0.1774], ["Si", 0.5, 0.75, 0.1774], ["Si", 0.75, 0.5, 0.1774], ["Si", 0.125, 0.125, 0.1331], ["Si", 0.375, 0.375, 0.1331], ["Si", 0.125, 0.625, 0.1331], ["Si", 0.375, 0.875, 0.1331], ["Si", 0.625, 0.125, 0.1331], ["Si", 0.875, 0.375, 0.1331], ["Si", 0.625, 0.625, 0.1331], ["Si", 0.875, 0.875, 0.1331], ["Si", 0.9996, 0.9999, 0.0853], ["Si", 0.2552, 0.2475, 0.0906], ["Si", 0.0019, 0.4982, 0.0886], ["Si", 0.249, 0.7506, 0.0863], ["Si", 0.5005, 0.0014, 0.0873], ["Si", 0.7534, 0.2467, 0.0846], ["Si", 0.5037, 0.4945, 0.0887], ["Si", 0.7508, 0.749, 0.0914], ["Si", 0.1272, 0.3648, 0.0469], ["Si", 0.3804, 0.1348, 0.0431], ["Si", 0.1315, 0.8804, 0.0388], ["Si", 0.3705, 0.6109, 0.0451], ["Si", 0.633, 0.3805, 0.0405], ["Si", 0.8712, 0.117, 0.0359], ["Si", 0.627, 0.8676, 0.0466], ["Si", 0.877, 0.6299, 0.0473], ["Si", 0.0265, 0.2323, 0.9982], ["Si", 0.2418, 0.0343, 0.9959], ["Si", 0.9817, 0.7639, 0.0004], ["Si", 0.2648, 0.465, 0.9997], ["Si", 0.4885, 0.2778, 0.9966], ["Si", 0.7604, 0.9546, 0.9938], ["Si", 0.5179, 0.7193, 0.0068], ["Si", 0.7396, 0.5343, 0.9986], ["Sc", 0.5492, 0.2373, 0.8879], ["O", 0.5485, 0.1571, 0.8052], ["O", 0.6055, 0.975, 0.6606], ["Hf", 0.3557, 0.4824, 0.9019], ["O", 0.0264, 0.0575, 0.6772], ["O", 0.5302, 0.5579, 0.4918], ["O", 0.4796, 0.7082, 0.5901], ["O", 0.5582, 0.0703, 0.4709], ["O", 0.2518, 0.3943, 0.7717], ["Sc", 0.3801, 0.6061, 0.6439], ["O", 0.3735, 0.8775, 0.872], ["O", 0.6825, 0.342, 0.6453], ["Sc", 0.9154, 0.6127, 0.8335], ["Sc", 0.2477, 0.0586, 0.5355], ["Sc", 0.1255, 0.742, 0.5761], ["Hf", 0.1825, 0.5667, 0.7472], ["O", 0.5307, 0.505, 0.909], ["O", 0.3948, 0.3393, 0.8611], ["O", 0.221, 0.8878, 0.5544], ["Hf", 0.7326, 0.1082, 0.8174], ["Hf", 0.6117, 0.7849, 0.6486], ["O", 0.5467, 0.231, 0.9517], ["Sc", 0.393, 0.8234, 0.5422], ["O", 0.3804, 0.583, 0.712], ["O", 0.0503, 0.7388, 0.833], ["O", 0.8057, 0.9931, 0.7653], ["O", 0.377, 0.3869, 0.46], ["O", 0.5339, 0.4005, 0.7745], ["O", 0.217, 0.2517, 0.4977], ["O", 0.8021, 0.5211, 0.9485], ["O", 0.4644, 0.1656, 0.6561], ["O", 0.0869, 0.1663, 0.7684], ["O", 0.9838, 0.2777, 0.5429], ["Hf", 0.6833, 0.6062, 0.8987], ["O", 0.1312, 0.9475, 0.8289], ["O", 0.2808, 0.7111, 0.5002], ["O", 0.3228, 0.1164, 0.8213], ["O", 0.9183, 0.5357, 0.67], ["O", 0.7271, 0.5463, 0.5648], ["Hf", 0.1123, 0.3893, 0.5351], ["O", 0.027, 0.045, 0.4883], ["O", 0.3327, 0.8821, 0.7916], ["O", 0.131, 0.1315, 0.9817], ["O", 0.3287, 0.0001, 0.9549], ["O", 0.2048, 0.4894, 0.95], ["O", 0.9701, 0.3279, 0.6318], ["O", 0.4315, 0.434, 0.6182], ["Hf", 0.0903, 0.871, 0.6871], ["O", 0.1909, 0.3791, 0.5934], ["Sc", 0.5575, 0.5516, 0.731], ["Hf", 0.1682, 0.2862, 0.7254], ["O", 0.0528, 0.8442, 0.6226], ["Hf", 0.6498, 0.1541, 0.6425], ["O", 0.9605, 0.7597, 0.5468], ["O", 0.8768, 0.8617, 0.982], ["O", 0.6561, 0.1399, 0.5797], ["O", 0.0382, 0.9468, 0.7515], ["O", 0.7092, 0.7531, 0.7049], ["Sc", 0.7398, 0.8836, 0.8874], ["O", 0.643, 0.9214, 0.8242], ["O", 0.9504, 0.0647, 0.5873], ["O", 0.262, 0.9577, 0.7121], ["Sc", 0.8412, 0.3612, 0.6823], ["Sc", 0.7088, 0.3858, 0.7979], ["O", 0.3801, 0.3791, 0.98], ["O", 0.4321, 0.8196, 0.6751], ["Hf", 0.9221, 0.1177, 0.732], ["O", 0.8737, 0.369, 0.4515], ["O", 0.1631, 0.4574, 0.6927], ["Hf", 0.0755, 0.4896, 0.6349], ["Sc", 0.6176, 0.6673, 0.5329], ["Hf", 0.4614, 0.9908, 0.8238], ["Sc", 0.612, 0.4761, 0.6125], ["O", 0.7051, 0.262, 0.8554], ["O", 0.6828, 0.9609, 0.9482], ["O", 0.3773, 0.8932, 0.4616], ["O", 0.4405, 0.7792, 0.9681], ["O", 0.2072, 0.6284, 0.6218], ["O", 0.8829, 0.8716, 0.453], ["O", 0.5352, 0.0526, 0.8843], ["Hf", 0.6085, 0.0232, 0.5302], ["O", 0.8596, 0.997, 0.8512], ["O", 0.9973, 0.5029, 0.8763], ["O", 0.9872, 0.3296, 0.9605], ["O", 0.1865, 0.7267, 0.7134], ["O", 0.9424, 0.7819, 0.698], ["O", 0.79, 0.971, 0.5347], ["Hf", 0.4684, 0.9123, 0.9251], ["O", 0.6298, 0.6334, 0.9846], ["O", 0.7647, 0.686, 0.4901], ["O", 0.2159, 0.143, 0.5888], ["O", 0.758, 0.1962, 0.4924], ["Hf", 0.9624, 0.8913, 0.8089], ["O", 0.3291, 0.1756, 0.7414], ["Sc", 0.3329, 0.2732, 0.6218], ["O", 0.8273, 0.7256, 0.8811], ["Hf", 0.8699, 0.6379, 0.7237], ["O", 0.8328, 0.7485, 0.785], ["O", 0.2796, 0.6601, 0.7904], ["O", 0.8054, 0.23, 0.7764], ["Hf", 0.0593, 0.1693, 0.626], ["O", 0.0252, 0.5111, 0.4892], ["O", 0.542, 0.7072, 0.7655], ["Hf", 0.4352, 0.0089, 0.6942], ["Sc", 0.8886, 0.5989, 0.5339], ["O", 0.5222, 0.9607, 0.7485], ["O", 0.0022, 0.5696, 0.7654], ["O", 0.5798, 0.5956, 0.6607], ["Hf", 0.0042, 0.5023, 0.9374], ["O", 0.5702, 0.8427, 0.5219], ["O", 0.2919, 0.6281, 0.8769], ["O", 0.0312, 0.538, 0.5709], ["O", 0.7356, 0.7969, 0.6035], ["Hf", 0.2098, 0.0302, 0.7752], ["Hf", 0.897, 0.1195, 0.5268], ["Hf", 0.6731, 0.8409, 0.7626], ["O", 0.026, 0.672, 0.9622], ["Hf", 0.2377, 0.7732, 0.8392], ["O", 0.7467, 0.4865, 0.737], ["Hf", 0.3959, 0.2802, 0.7941], ["Sc", 0.3673, 0.7651, 0.7385], ["O", 0.4226, 0.0177, 0.5468], ["Sc", 0.8856, 0.882, 0.5862], ["O", 0.7375, 0.5271, 0.8412], ["O", 0.5969, 0.7706, 0.8989], ["O", 0.2081, 0.229, 0.6653], ["O", 0.7959, 0.1633, 0.6842], ["O", 0.9811, 0.2943, 0.7165]]}, "structure_after_r2scan": {"lattice_angstrom": [[10.88, 0.0, 0.0], [0.0, 10.88, 0.0], [0.0, 0.0, 30.657]], "sites_fractional": [["Si", 0.9851, 0.9789, 0.4429], ["Si", 0.2651, 0.2781, 0.4476], ["Si", 0.9773, 0.4804, 0.4394], ["Si", 0.2894, 0.7675, 0.4501], ["Si", 0.4845, 0.9872, 0.4414], ["Si", 0.7733, 0.266, 0.4419], ["Si", 0.4781, 0.4787, 0.4424], ["Si", 0.7853, 0.765, 0.4415], ["Si", 0.1269, 0.3749, 0.3996], ["Si", 0.3695, 0.1286, 0.4018], ["Si", 0.1349, 0.8683, 0.4047], ["Si", 0.3789, 0.6274, 0.3999], ["Si", 0.6228, 0.3699, 0.4008], ["Si", 0.8781, 0.1215, 0.3985], ["Si", 0.6269, 0.8699, 0.4016], ["Si", 0.8803, 0.6263, 0.3954], ["Si", 0.0022, 0.2489, 0.3547], ["Si", 0.2484, 0.9997, 0.3567], ["Si", 0.008, 0.7539, 0.3549], ["Si", 0.2503, 0.5036, 0.3554], ["Si", 0.4978, 0.2485, 0.3555], ["Si", 0.748, 0.9982, 0.3554], ["Si", 0.5032, 0.7494, 0.3549], ["Si", 0.7468, 0.498, 0.3551], ["Si", 0.125, 0.125, 0.3105], ["Si", 0.375, 0.375, 0.3105], ["Si", 0.125, 0.625, 0.3105], ["Si", 0.375, 0.875, 0.3105], ["Si", 0.625, 0.125, 0.3105], ["Si", 0.875, 0.375, 0.3105], ["Si", 0.625, 0.625, 0.3105], ["Si", 0.875, 0.875, 0.3105], ["Si", 0.0, 0.0, 0.2662], ["Si", 0.25, 0.25, 0.2662], ["Si", 0.0, 0.5, 0.2662], ["Si", 0.25, 0.75, 0.2662], ["Si", 0.5, 0.0, 0.2662], ["Si", 0.75, 0.25, 0.2662], ["Si", 0.5, 0.5, 0.2662], ["Si", 0.75, 0.75, 0.2662], ["Si", 0.125, 0.375, 0.2218], ["Si", 0.375, 0.125, 0.2218], ["Si", 0.125, 0.875, 0.2218], ["Si", 0.375, 0.625, 0.2218], ["Si", 0.625, 0.375, 0.2218], ["Si", 0.875, 0.125, 0.2218], ["Si", 0.625, 0.875, 0.2218], ["Si", 0.875, 0.625, 0.2218], ["Si", 0.0, 0.25, 0.1774], ["Si", 0.25, 0.0, 0.1774], ["Si", 0.0, 0.75, 0.1774], ["Si", 0.25, 0.5, 0.1774], ["Si", 0.5, 0.25, 0.1774], ["Si", 0.75, 0.0, 0.1774], ["Si", 0.5, 0.75, 0.1774], ["Si", 0.75, 0.5, 0.1774], ["Si", 0.125, 0.125, 0.1331], ["Si", 0.375, 0.375, 0.1331], ["Si", 0.125, 0.625, 0.1331], ["Si", 0.375, 0.875, 0.1331], ["Si", 0.625, 0.125, 0.1331], ["Si", 0.875, 0.375, 0.1331], ["Si", 0.625, 0.625, 0.1331], ["Si", 0.875, 0.875, 0.1331], ["Si", 0.9966, 0.0017, 0.0854], ["Si", 0.2527, 0.25, 0.0909], ["Si", 0.9985, 0.5011, 0.089], ["Si", 0.2464, 0.753, 0.0865], ["Si", 0.4974, 0.0039, 0.0878], ["Si", 0.75, 0.2496, 0.085], ["Si", 0.5003, 0.4976, 0.0889], ["Si", 0.7481, 0.7511, 0.0915], ["Si", 0.1213, 0.3672, 0.048], ["Si", 0.376, 0.1364, 0.0432], ["Si", 0.1266, 0.8816, 0.0388], ["Si", 0.3659, 0.6134, 0.0453], ["Si", 0.6276, 0.3833, 0.0405], ["Si", 0.8654, 0.1198, 0.0365], ["Si", 0.6223, 0.8702, 0.0471], ["Si", 0.873, 0.6314, 0.0469], ["Si", 0.0186, 0.2372, 0.9995], ["Si", 0.2315, 0.04, 0.9977], ["Si", 0.975, 0.7672, 0.0004], ["Si", 0.257, 0.4675, 0.0012], ["Si", 0.4803, 0.2825, 0.9975], ["Si", 0.755, 0.9586, 0.9952], ["Si", 0.5118, 0.7241, 0.0073], ["Si", 0.7316, 0.5392, 0.9989], ["Sc", 0.5294, 0.2474, 0.8887], ["O", 0.5263, 0.1747, 0.8097], ["O", 0.5804, 0.9994, 0.6734], ["Hf", 0.339, 0.4937, 0.9036], ["O", 0.0016, 0.0763, 0.6792], ["O", 0.5265, 0.5345, 0.4877], ["O", 0.4335, 0.7322, 0.6035], ["O", 0.5544, 0.0539, 0.4815], ["O", 0.2304, 0.4068, 0.7723], ["Sc", 0.3489, 0.6109, 0.647], ["O", 0.354, 0.8862, 0.8738], ["O", 0.6606, 0.3568, 0.6455], ["Sc", 0.8975, 0.6216, 0.835], ["Sc", 0.2259, 0.0542, 0.5364], ["Sc", 0.0889, 0.7549, 0.5823], ["Hf", 0.1606, 0.5808, 0.748], ["O", 0.5142, 0.5165, 0.9091], ["O", 0.3739, 0.3513, 0.8626], ["O", 0.1887, 0.8837, 0.5532], ["Hf", 0.711, 0.1232, 0.8198], ["Hf", 0.5677, 0.8083, 0.6525], ["O", 0.5371, 0.2373, 0.9521], ["Sc", 0.3645, 0.8149, 0.548], ["O", 0.3556, 0.6007, 0.7153], ["O", 0.028, 0.7511, 0.8347], ["O", 0.7778, 0.0123, 0.7661], ["O", 0.3724, 0.3791, 0.4567], ["O", 0.5121, 0.4176, 0.7772], ["O", 0.2068, 0.2577, 0.4976], ["O", 0.7923, 0.525, 0.9486], ["O", 0.4416, 0.1867, 0.6583], ["O", 0.0679, 0.1836, 0.7692], ["O", 0.9757, 0.2774, 0.5436], ["Hf", 0.668, 0.6169, 0.9012], ["O", 0.1038, 0.9612, 0.8326], ["O", 0.2815, 0.7092, 0.4987], ["O", 0.3007, 0.131, 0.8228], ["O", 0.8981, 0.5511, 0.6712], ["O", 0.7029, 0.5665, 0.5664], ["Hf", 0.1005, 0.3923, 0.5344], ["O", 0.0223, 0.0462, 0.4904], ["O", 0.3041, 0.8949, 0.7953], ["O", 0.1226, 0.1374, 0.9825], ["O", 0.3129, 0.0062, 0.9553], ["O", 0.1941, 0.4953, 0.9521], ["O", 0.9478, 0.3363, 0.6334], ["O", 0.4084, 0.4465, 0.6192], ["Hf", 0.0639, 0.89, 0.6908], ["O", 0.1716, 0.3867, 0.5941], ["Sc", 0.5345, 0.5726, 0.7336], ["Hf", 0.1489, 0.2994, 0.7253], ["O", 0.0267, 0.8692, 0.6264], ["Hf", 0.6259, 0.167, 0.6463], ["O", 0.918, 0.762, 0.5572], ["O", 0.8701, 0.8653, 0.9824], ["O", 0.6293, 0.134, 0.5847], ["O", 0.0097, 0.9633, 0.7549], ["O", 0.6806, 0.7659, 0.7061], ["Sc", 0.72, 0.895, 0.8887], ["O", 0.6217, 0.9342, 0.8257], ["O", 0.9199, 0.0773, 0.5889], ["O", 0.2327, 0.9773, 0.7175], ["Sc", 0.8173, 0.3768, 0.6843], ["Sc", 0.6878, 0.4006, 0.8], ["O", 0.3717, 0.3831, 0.9808], ["O", 0.4052, 0.851, 0.6823], ["Hf", 0.8994, 0.1377, 0.7344], ["O", 0.8684, 0.3812, 0.4494], ["O", 0.147, 0.4702, 0.6927], ["Hf", 0.0511, 0.4962, 0.6358], ["Sc", 0.6075, 0.6575, 0.521], ["Hf", 0.4389, 0.003, 0.8259], ["Sc", 0.5876, 0.4938, 0.6152], ["O", 0.6864, 0.2764, 0.8575], ["O", 0.676, 0.9697, 0.9497], ["O", 0.3727, 0.8947, 0.4594], ["O", 0.4312, 0.7882, 0.9702], ["O", 0.1761, 0.6398, 0.6245], ["O", 0.8843, 0.8716, 0.4551], ["O", 0.5192, 0.0609, 0.8861], ["Hf", 0.5888, 0.9971, 0.5417], ["O", 0.8369, 0.0108, 0.8526], ["O", 0.9832, 0.5122, 0.877], ["O", 0.9781, 0.3337, 0.9616], ["O", 0.161, 0.7431, 0.7153], ["O", 0.9141, 0.8015, 0.7], ["O", 0.7756, 0.975, 0.5335], ["Hf", 0.4516, 0.9198, 0.9263], ["O", 0.6232, 0.6395, 0.9831], ["O", 0.7608, 0.6835, 0.4862], ["O", 0.1938, 0.1471, 0.5886], ["O", 0.7563, 0.2122, 0.4911], ["Hf", 0.9367, 0.9023, 0.8115], ["O", 0.317, 0.1917, 0.7419], ["Sc", 0.3117, 0.2808, 0.6211], ["O", 0.8096, 0.7377, 0.8818], ["Hf", 0.8449, 0.6545, 0.7251], ["O", 0.8075, 0.7648, 0.7856], ["O", 0.2524, 0.6728, 0.7927], ["O", 0.7861, 0.2464, 0.7794], ["Hf", 0.0371, 0.179, 0.6254], ["O", 0.0168, 0.5177, 0.49], ["O", 0.5165, 0.7284, 0.7675], ["Hf", 0.4061, 0.0417, 0.7019], ["Sc", 0.8708, 0.601, 0.5361], ["O", 0.4918, 0.9818, 0.756], ["O", 0.9794, 0.5861, 0.766], ["O", 0.5524, 0.6117, 0.6634], ["Hf", 0.992, 0.5065, 0.9382], ["O", 0.5402, 0.822, 0.526], ["O", 0.272, 0.6383, 0.8787], ["O", 0.0105, 0.5409, 0.5717], ["O", 0.6721, 0.8691, 0.6042], ["Hf", 0.1819, 0.044, 0.7805], ["Hf", 0.8824, 0.1226, 0.5252], ["Hf", 0.6493, 0.8628, 0.7626], ["O", 0.0164, 0.6777, 0.9608], ["Hf", 0.2144, 0.7834, 0.8422], ["O", 0.7232, 0.5022, 0.7382], ["Hf", 0.3754, 0.2977, 0.7962], ["Sc", 0.3408, 0.7851, 0.7417], ["O", 0.3969, 0.0046, 0.5517], ["Sc", 0.8488, 0.9014, 0.5912], ["O", 0.721, 0.5388, 0.843], ["O", 0.5798, 0.7794, 0.9001], ["O", 0.1875, 0.2383, 0.6654], ["O", 0.7729, 0.1838, 0.6877], ["O", 0.9606, 0.3143, 0.7187]]}, "definitions": "The barrier for holes is the channel's valence edge less the insulator's, and that for electrons is the insulator's conduction edge less the channel's. By our own rule, the glass's valence edge passes over one filled level for every 20 anions, which in oxides usually puts it 0.2 to 0.7 eV under the highest, and with nitrogen can put it further. Its conduction edge passes over up to as many empty levels that are spread over fewer than ten atoms.", "run_times": ["r²SCAN and HSE06 on the channel's crystal in our DFT code (8 atoms): 26 s on 16 vCPUs (Intel Xeon).", "melt, quench and vibrations of the glass with PET-MAD, 6 runs (98 atoms): 1,134 to 1,281 s each on 4 vCPUs (Intel Xeon).", "r²SCAN relaxation of the glass in our DFT code, 6 runs (98 atoms): 154 to 332 s each on 16 vCPUs (AMD EPYC, Intel Xeon).", "levels of the glass in our DFT code, once with HSE06 and twice with dielectric-dependent PBE0, 6 runs (98 atoms): 350 to 711 s each on 16 vCPUs (AMD EPYC, Intel Xeon).", "melt and quench of the insulator on the channel with PET-MAD, 10 runs (216 atoms): 614 to 1,482 s each on 16 vCPUs (AMD EPYC, Intel Xeon).", "r²SCAN relaxation of the stack in our DFT code, 10 runs (216 atoms): 153 to 453 s each on 16 vCPUs (AMD EPYC, Intel Xeon)."]}